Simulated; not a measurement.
{"formula": "GdVO4", "space_group": "P4/nbm", "property": "refractive index and optical absorption", "method": {"name": "r²SCAN by independent particles, moved to HSE06's gap, without excitons, local fields, phonons or spin–orbit coupling", "program": "dft", "known_error": "We have no test on magnets, and in our tests on 54 other crystals with direct gaps over 1.2 eV, it missed the refractive index measured below the gap by 3% on average."}, "notes": ["In a magnet one shift for all transitions is crude, and those within an ion's own shell, which colour many such crystals, are missing. r²SCAN misplaces the f levels of Gd, so the transitions from or to them are unreliable.", "The onsets share the error of HSE06's gap. In our tests on 25 oxides of early transition metals to which it gave 2 to 4 eV, HSE06 missed the measured gap, mostly an edge of absorption, by 0.4 eV on average, and was usually too wide.", "The remaining notes are on the crystal's structure and ground state.", "The gap in r²SCAN is typically 20 to 30% too narrow, by our tests.", "r²SCAN can choose the wrong magnetic order, or give one to a crystal that really has none."], "structure": {"origin_choice": 2, "cell": {"a": 5.521, "c": 4.753}, "sites": [["Gd", "2a", 0.25, 0.25, 0], ["V", "2d", 0.75, 0.25, 0.5], ["O", "8m", 0.0815, 0.9185, 0.2641]], "relaxed_in": "r²SCAN", "starting_structure": "a calculated one from the Open Quantum Materials Database"}, "values": {"refractive_index_at_long_wavelengths": 2.22, "electronic_permittivity": 4.91, "refractive_index_at_589_nm": 2.29, "refractive_index_at_589_nm_by_polarisation": {"across c": 2.24, "along c": 2.39}, "birefringence_at_long_wavelengths": 0.14, "birefringence_at_589_nm": 0.156, "abbe_number": 23, "onset_of_direct_absorption_at_1_per_μm_eV": 4.16, "onset_above_band_gap_eV": 0.34, "onset_of_direct_absorption_at_10_per_μm_eV": 4.62, "direct_absorption_at_589_nm_per_μm": 0, "efficiency_of_an_ideal_solar_cell_0.5_μm_thick_by_direct_absorption_percent": 0.0}, "ground_state": {"method": "r²SCAN", "program": "dft", "energy_above_hull_meV_per_atom": 75, "magnetic_order": "antiferromagnetic"}, "notes_on_the_results": {"notes": ["Every transition is moved up by 1.14 eV, which makes the least direct gap 3.82 eV, as in HSE06. That is also its band gap.", "The transition across r²SCAN's least direct gap, at Γ, is weak: its Kane energy 2|p|²/m is 0.01 eV, as a mean over polarisations (0.02 across c and 0.00 along c). That is summed over the 2 transitions within about 0.03 eV of the lowest. The first transition at that point whose mean Kane energy is 1 eV or more lies 1.14 eV higher.", "Direct absorption that is under 1 per μm, but can still matter in a thick piece, begins at the least direct gap of 3.82 eV.", "Some polarisation reaches 1 per μm at 4.10 eV, and at 4.30 eV all of them do, a spread of 0.20 eV. By axis, it is first reached at 4.30 eV across c and 4.10 eV along c.", "Up to 11 eV, the mean ε₂, smoothed by 0.1 eV, has peaks of 8.2 at 5.3 eV and 6.6 at 8.0 eV.", "The remaining notes are on the crystal's structure and ground state.", "The crystal's relaxation began in space group P2/c with 12 atoms in the primitive cell, and ended within 0.03 Å of the higher symmetry of space group P4/nbm.", "The crystal lies 75 meV per atom above another structure of this formula, a measured one (COD 1527824) in space group I4_1/amd."]}, "run_times": {"this_property": ["HSE06 single point with band energies (12 atoms, 54 k-points, bands at 8 k-points, spin-polarised): 44 s on 16 vCPUs (AMD EPYC).", "r²SCAN single point with independent-particle optics (12 atoms, 250 k-points, 123 bands, k·p interpolation between the k-points, spin-polarised): 83 s on 16 vCPUs (AMD EPYC).", "r²SCAN single point with independent-particle optics (12 atoms, 250 k-points, 1 k-point for the optics, 53 empty bands, spin-polarised): 76 s on 16 vCPUs (AMD EPYC).", "Together these used 54 vCPU-minutes."]}}